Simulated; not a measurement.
{"formula": "AgInSeS", "space_group": "Cc", "property": "band gap", "method": {"name": "HSE06, without phonons or spin–orbit coupling, but for the values that name the coupling", "program": "dft", "known_error": "In our tests on 80 compounds of Cu or Ag, HSE06 missed the measured gap by 0.35 eV on average, and was usually too narrow."}, "values": {"band_gap_eV": 1.22, "gap_type": "direct", "valence_top_at": "Γ", "conduction_bottom_at": "Γ", "least_direct_gap_eV": 1.22, "band_gap_with_spin_orbit_eV": 1.2}, "structure": {"cell": {"a": 8.453, "b": 8.484, "c": 7.11, "beta": 126.04}, "sites": [["Ag", "4a", 0, 0.1525, 0], ["In", "4a", 0.0106, 0.3754, 0.5038], ["Se", "4a", 0.132, 0.1186, 0.7454], ["S", "4a", 0.1327, 0.3886, 0.2607]], "relaxed_in": "r²SCAN+rVV10", "starting_structure": "a calculated one from the Open Quantum Materials Database"}, "ground_state": {"method": "r²SCAN+rVV10", "program": "dft", "energy_above_hull_meV_per_atom": 5, "band_gap_eV": 0.61, "magnetic_order": "none"}, "notes_on_the_results": {"notes": ["The gap with spin–orbit coupling is HSE06's, less the 0.02 eV that the coupling takes from the gap in r²SCAN on this structure."]}, "run_times": {"this_property": ["HSE06 single point with band energies (8 atoms, 75 k-points, bands at 1 k-point): 50 s on 16 vCPUs (AMD EPYC).", "r²SCAN single point, 2 runs (8 atoms): 10 s (48 k-points) and 18 s (200 k-points) on 4 vCPUs.", "r²SCAN single point with band energies (8 atoms, 120 k-points, bands at 172 k-points): 12 s on 16 vCPUs (AMD EPYC).", "r²SCAN single point with band energies (8 atoms, 120 k-points, bands at 5 k-points): 27 s on 4 vCPUs (Intel Xeon).", "r²SCAN+SOC single point with band energies (8 atoms, 75 k-points, with a search for the band edges): 80 s on 16 vCPUs (AMD EPYC).", "Together these used 42 vCPU-minutes.", "Of these, the runs added for a study of the band edges with spin–orbit coupling used 28 vCPU-minutes."]}}